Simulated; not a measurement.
{"formula": "Zr2Pd5Pt5", "space_group": "C2/m", "property": "relaxed structure and formation energy", "method": {"name": "r²SCAN", "program": "our DFT code", "known_error": "On alloys and other crystals with few anions or none in our tests, it missed measured formation enthalpies by 0.05 eV per atom and volumes by 1.5% on average. Its competing phases and elements may have used any of our builds. Put on one zero, their energies agreed within 0.13 meV per atom in nine of ten, but about one magnetic run in fifty ended in another state."}, "notes": ["A learned potential took the relaxation's first steps, and DFT finished it. No distortion of lower symmetry was looked for, except any that an order of spins or orbitals brings, so the crystal may be unstable against one.", "The values with spin–orbit coupling rest on a further run, with no atom moved. All the others leave it out. In our tests on six compounds, our DFT code and VASP differed by 0.01 eV per atom on average in the coupling's effect on the formation energy.", "The hull is built from a list of measured and predicted phases of these elements, in the same method. Most of those were relaxed by a learned potential and then loosely by DFT, which in a few left the potential's cell as it was.", "In our tests the cohesive energies of 22 transition metals missed by 0.4 eV per atom on average, and a compound carries its elements' errors in proportion.", "The states at the Fermi level are averaged over about 0.1 eV.", "A label such as Pd1 counts that element's sites, in the structure's order.", "The formation energy is relative to ω-Zr (lower in r²SCAN than its usual form), fcc Pd (ferromagnetic in r²SCAN, unlike the real metal; the moments lower that metal by about 10 meV per Pd atom) and fcc Pt.", "Our list of phases has no other structure of this formula, so none was compared."], "values": {"formation_energy_eV_per_atom": -0.716, "energy_above_hull_meV_per_atom": 18, "cohesive_energy_eV_per_atom": 5.74, "band_gap_eV": 0.0, "states_at_fermi_level_per_eV_per_atom": 0.58, "unenhanced_sommerfeld_coefficient_mJ_per_K2_per_mol_of_atoms": 1.37, "density_g_per_cm3": 14.76, "volume_Å3_per_atom": 15.85, "magnetic_order": "none", "formation_energy_with_spin_orbit_eV_per_atom": -0.697, "band_gap_with_spin_orbit_eV": 0.0, "states_at_fermi_level_with_spin_orbit_per_eV_per_atom": 0.61, "dimensions_of_bonding": 3, "is_polar": false, "nearest_neighbours_Å": {"Pd–Pd": 2.78, "Pt–Pt": 2.78, "Pd–Pt": 2.79, "Zr–Pd": 2.79, "Zr–Pt": 2.79}, "neighbours": {"Zr": "7 Pt (2 at 2.79, 1 at 2.82 and 4 at 2.84 Å) and 5 Pd (3 at 2.79, 1 at 2.83 and 1 at 2.87 Å) [cuboctahedron]", "Pd1": "8 Pt (4 at 2.79 and 4 at 2.84 Å), 2 Zr at 2.79 Å and 2 Pd at 2.88 Å [cuboctahedron]", "Pd2": "5 Pd (2 at 2.78 and 3 at 2.81 Å), 5 Pt (2 at 2.81, 2 at 2.82 and 1 at 2.83 Å) and 2 Zr at 2.83 and 2.87 Å [cuboctahedron]", "Pd3": "2 Zr at 2.79 Å, 4 Pd (3 at 2.81 and 1 at 2.88 Å) and 6 Pt at 2.81 to 2.85 Å [cuboctahedron]", "Pt1": "2 Pt at 2.78 Å, 6 Pd at 2.81 Å and 4 Zr at 2.84 Å [cuboctahedron]", "Pt2": "5 Pd (2 at 2.79, 2 at 2.82 and 1 at 2.85 Å), 4 Pt (1 at 2.80, 2 at 2.84 and 1 at 2.85 Å) and 3 Zr (1 at 2.82 and 2 at 2.84 Å) [cuboctahedron]", "Pt3": "3 Pt (1 at 2.78, 1 at 2.80 and 1 at 2.85 Å), 2 Zr at 2.79 Å and 7 Pd (2 at 2.82, 1 at 2.83 and 4 at 2.84 Å) [cuboctahedron]"}, "shortest_distances_of_other_pairs_Å": {"Zr–Zr": 3.97}, "lowest_mixture_of_other_formulas": [{"formula": "ZrPd6Pt2", "space_group": "P4_2/mnm", "share_of_atoms": 0.525, "formation_energy_eV_per_atom": -0.483, "structure_is_by_analogy": true}, {"formula": "ZrPt3", "space_group": "P6_3/mmc", "share_of_atoms": 0.4, "formation_energy_eV_per_atom": -1.119, "structure_is_from": "the Materials Project"}, {"formula": "ZrPd8", "space_group": "I4/mmm", "share_of_atoms": 0.075, "formation_energy_eV_per_atom": -0.439, "structure_is_by_analogy": true}], "energy_above_that_mixture_meV_per_atom": 18}, "structure": {"cell": {"a": 11.887, "b": 3.966, "c": 8.944, "beta": 115.59}, "sites": [["Zr", "4i", 0.0841, 0, 0.7527], ["Pd", "2a", 0, 0, 0], ["Pd", "4i", 0.168, 0, 0.5007], ["Pd", "4i", 0.2531, 0, 0.2528], ["Pt", "2d", 0, 0.5, 0.5], ["Pt", "4i", 0.334, 0, 0.996], ["Pt", "4i", 0.4177, 0, 0.7473]], "relaxed_in": "r²SCAN", "before_relaxation": {"source": "a calculated one from the Alexandria database", "space_group": "C2/m", "cell": {"a": 12.001, "b": 4.006, "c": 9.003, "beta": 115.73}, "sites": [["Zr", "4i", 0.0842, 0, 0.7528], ["Pd", "2a", 0, 0, 0], ["Pd", "4i", 0.1678, 0, 0.5003], ["Pd", "4i", 0.2528, 0, 0.2522], ["Pt", "2d", 0, 0.5, 0.5], ["Pt", "4i", 0.3342, 0, 0.9964], ["Pt", "4i", 0.4177, 0, 0.7476]]}}, "notes_on_the_results": {"notes": ["No lower state came from starting with parallel or opposed spins."]}, "run_times": {"relaxation_and_ground_state": ["The learned potential PET-MAD, first guess at the structure, which DFT may not use (12 atoms): 10 s on 4 vCPUs (AMD EPYC).", "Our DFT code, r²SCAN single point, 2 runs (12 atoms): 14 s (54 k-points, spin-polarised) and 18 s (189 k-points, light settings) on 4 vCPUs.", "Our DFT code, r²SCAN single point, 9 runs (12 atoms): from 9 s to 32 s (both of those: 189 k-points, spin-polarised, light settings) on 16 vCPUs, summing to 2.6 min.", "Our DFT code, r²SCAN relaxation (12 atoms, 240 k-points, 5 steps): 25 s on 16 vCPUs (Intel Xeon).", "Our DFT code, r²SCAN single point with band energies (12 atoms, 240 k-points, bands at 314 k-points): 21 s on 16 vCPUs (Intel Xeon).", "Our DFT code, r²SCAN single point with density of states (12 atoms, 108 k-points, 864-point k-mesh for the density of states): 10 s on 16 vCPUs (AMD EPYC).", "Our DFT code, r²SCAN+SOC single point with density of states (12 atoms, 108 k-points, 864-point k-mesh for the density of states): 61 s on 16 vCPUs (Intel Xeon).", "Together these used 75 vCPU-minutes."]}}